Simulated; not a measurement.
{"formula": "NbMnPt2", "space_group": "P4/mmm", "property": "magnetic ground state among collinear orders", "method": {"name": "r²SCAN", "program": "dft", "known_error": "On metals of V to Ni other than oxides and halides in our tests, it told rightly whether a magnet has a net moment or is an antiferromagnet in 82 of 96, made strong magnets' net moments 14% too large on average, and gave moments to 13 of 22 that have no magnetic order. Its competing phases and elements may have used any of our builds. Put on one zero, their energies agreed within 0.13 meV per atom in nine of ten, but about one magnetic run in fifty ended in another state."}, "notes": ["The moments are spins alone, and a site's is that within a sphere whose radius is about 0.4 of its atom's shortest bond.", "The values with spin–orbit coupling rest on a further run, with no atom moved and the spins started along c. All the others leave it out.", "Moments that are too large can reverse the polarisation's sign, as they do in iron.", "In our tests r²SCAN made most magnetic metals' net moments too large, a few by over half. A weak moment can be several times too large, and even a large one may not be real."], "caution": "Some of these results are doubtful; see the notes after them.", "structure": {"cell": {"a": 3.917, "c": 3.969}, "sites": [["Nb", "1a", 0, 0, 0], ["Mn", "1c", 0.5, 0.5, 0], ["Pt", "2e", 0, 0.5, 0.5]], "relaxed_in": "r²SCAN", "starting_structure": "a calculated one from the Alexandria database"}, "values": {"magnetic_order": "ferrimagnetic", "kind_of_order_is_decided_in_this_method": true, "net_moment_μB_per_formula_unit": 1.94, "magnetisation_T": 0.37, "site_moments_μB": {"Nb": -0.97, "Mn": 3.32}, "spin_polarisation_at_fermi_level_percent": -71, "with_spin_orbit": {"sizes_of_spin_moments_μB": {"Nb": 0.94, "Mn": 3.32}, "net_spin_moment_μB_per_formula_unit": 1.98}, "without_it_on_the_same_k_points": {"sizes_of_spin_moments_μB": {"Nb": 0.96, "Mn": 3.32}, "net_spin_moment_μB_per_formula_unit": 1.95}, "list_of_orders": [{"order": "parallel spins on Mn with Nb opposed", "energy_meV_per_magnetic_atom": 0}, {"order": "spins opposed in none of the Mn–Mn pairs at 3.92 Å and half at 3.97 Å", "energy_meV_per_magnetic_atom": 102}, {"order": "spins opposed in none of the Mn–Mn pairs at 3.92 Å and all at 3.97 Å", "energy_meV_per_magnetic_atom": 150}, {"order": "spins opposed in all of the Mn–Mn pairs at 3.92 Å and none at 3.97 Å", "energy_meV_per_magnetic_atom": 257}]}, "ground_state": {"method": "r²SCAN", "program": "dft", "energy_above_hull_meV_per_atom": 115}, "notes_on_the_results": {"notes": ["By their coarse meshes of k-points, the list's energies can be several meV off.", "The polarisation is averaged over about 0.1 eV, and is negative since it favours the minority spin.", "This is the lowest state found from eight collinear starts. The list's distances and energies, per Mn, are from rougher runs with fewer k-points, on the structure relaxed from parallel spins. With the two compared states relaxed and with the full k-points, the best other state of short period whose large spins aren't parallel (spins opposed in none of the pairs at 3.92 Å and all at 3.97 Å) lies 143 meV per Mn higher. An order that turns over less often, as with two layers up and two down, or unevenly, as with one spin in four, lies closer to parallel spins, at +102 meV per Mn in the rougher runs, but isn't counted as the best other state. The list leaves out further states, from +387 up."]}}